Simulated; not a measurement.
{"material": "amorphous Sc₀.₆La₀.₄O₁.₅ on monolayer MoS₂", "family": "amorphous insulators on monolayer channels", "design": {"channel": "MoS2", "host": "Sc", "guest": "La", "share": 0.4, "nitrogen": 0}, "what": "one cell of amorphous Sc₀.₆La₀.₄O₁.₅", "formula": "La16Sc24O60", "method": "Quenched from the melt with the learned potential PET-MAD, which also gave the vibrations, and relaxed with its cell in r²SCAN (our DFT code). The gap with vibrations is from one snapshot, so its difference from the gap at rest is noisy. A gap is at Γ. It passes over one filled level for every 20 anions, and up to as many empty ones that are spread over fewer than ten atoms. The optical permittivity is from r²SCAN in VASP.", "check_against_measurements": {"summary": "This method failed its check, against 20 barriers for holes by photoemission on MoS₂ and WS₂ of one or more layers. A change of insulator was 1.31 eV off (root mean square), where 0.5 was allowed and predicting no change gives 1.28. The values were 1.0 eV off, and the worst, one each of TiO₂ and ZnO, 2.5 eV. Three changes of channel on silica were 0.95 eV off, against 0.57. Six conduction edges by internal photoemission were from 0.4 eV too low to 1.4 eV too high. These figures are from before hydrogen was tethered to the anions in the melt. The channel's gap, which the barrier for electrons subtracts, is unchecked, as are the density, the permittivity and the bonds.", "properties": {}}, "caveats": ["By our own rule, a cell is partly crystallised if its cations' strongest Bragg peak is over half a perfect crystal's. Glassy ones have 0.15 to 0.4 of it, and some lie between.", "The hybrid's gaps of these glasses can miss those of real films by about 2 eV either way. Silica's is 9.9 eV against a measured 8.9 (Afanas'ev and Stesmans, 2000)."], "quench_ps": 13.8, "partly_crystallised": false, "density_g_cm3": 4.743, "optical_permittivity_zz": 4.131, "gap_ev": {"r2scan": 4.146, "hse06": 5.198, "dielectric_dependent_pbe0": 5.871, "dielectric_dependent_pbe0_with_vibrations": 5.561}, "cations": {"La": {"anions_around": 6.5, "median_bond_angstrom": 2.453}, "Sc": {"anions_around": 5.5, "median_bond_angstrom": 2.102}}, "largest_force_left_ev_angstrom": 0.04, "structure_from_learned_potential": {"lattice_angstrom": [[11.402, 0.0, 0.0], [0.0, 11.402, 0.0], [0.0, 0.0, 11.402]], "sites_fractional": [["O", 0.9138, 0.0803, 0.5194], ["La", 0.8369, 0.228, 0.3812], ["Sc", 0.6841, 0.3123, 0.1481], ["La", 0.9636, 0.141, 0.046], ["O", 0.0669, 0.005, 0.935], ["O", 0.4374, 0.7011, 0.6882], ["O", 0.8588, 0.7269, 0.4402], ["La", 0.5124, 0.1032, 0.3184], ["La", 0.8678, 0.1565, 0.6999], ["Sc", 0.4885, 0.0838, 0.6562], ["O", 0.6957, 0.7666, 0.6523], ["O", 0.9624, 0.3413, 0.7204], ["La", 0.2551, 0.0508, 0.8735], ["Sc", 0.8521, 0.4355, 0.6072], ["O", 0.7614, 0.2825, 0.579], ["O", 0.6872, 0.6428, 0.2842], ["O", 0.2267, 0.3543, 0.7861], ["O", 0.8409, 0.825, 0.2165], ["Sc", 0.3649, 0.2345, 0.0855], ["O", 0.1049, 0.3742, 0.2985], ["Sc", 0.0456, 0.6471, 0.9949], ["La", 0.745, 0.7068, 0.0745], ["O", 0.9954, 0.567, 0.5923], ["O", 0.8383, 0.0665, 0.8838], ["O", 0.4597, 0.692, 0.4349], ["Sc", 0.9825, 0.4489, 0.1744], ["O", 0.9746, 0.8208, 0.6416], ["Sc", 0.8493, 0.6886, 0.6131], ["O", 0.0572, 0.5141, 0.8753], ["La", 0.8574, 0.4268, 0.9058], ["O", 0.9149, 0.7789, 0.9838], ["O", 0.9126, 0.4057, 0.4469], ["Sc", 0.3768, 0.8396, 0.5043], ["O", 0.203, 0.6225, 0.6858], ["O", 0.1705, 0.1394, 0.4727], ["O", 0.6756, 0.9813, 0.356], ["O", 0.0812, 0.8751, 0.4145], ["La", 0.3452, 0.552, 0.5477], ["O", 0.6361, 0.9277, 0.0885], ["O", 0.501, 0.4493, 0.8519], ["O", 0.354, 0.6561, 0.9409], ["Sc", 0.1056, 0.4753, 0.717], ["Sc", 0.5884, 0.3023, 0.5409], ["O", 0.4253, 0.1759, 0.9246], ["Sc", 0.2404, 0.3006, 0.3734], ["O", 0.5939, 0.4612, 0.1113], ["La", 0.2054, 0.0094, 0.2889], ["O", 0.0785, 0.0936, 0.7005], ["O", 0.1811, 0.3842, 0.5427], ["La", 0.4449, 0.8177, 0.04], ["O", 0.999, 0.3376, 0.0317], ["O", 0.1811, 0.6344, 0.4338], ["Sc", 0.7573, 0.9739, 0.2056], ["O", 0.3297, 0.1542, 0.7031], ["O", 0.6025, 0.0059, 0.7757], ["O", 0.3784, 0.934, 0.3565], ["O", 0.5102, 0.4494, 0.5768], ["O", 0.1037, 0.7462, 0.1658], ["O", 0.317, 0.1883, 0.2582], ["La", 0.2445, 0.6043, 0.2299], ["O", 0.4344, 0.6367, 0.1611], ["O", 0.1359, 0.779, 0.9016], ["O", 0.8913, 0.5597, 0.0545], ["O", 0.6023, 0.7313, 0.9053], ["O", 0.0366, 0.9981, 0.1757], ["Sc", 0.1128, 0.7348, 0.5676], ["Sc", 0.0663, 0.4893, 0.4372], ["Sc", 0.2916, 0.7354, 0.801], ["Sc", 0.1672, 0.3824, 0.9712], ["O", 0.7371, 0.5501, 0.5261], ["La", 0.9414, 0.8908, 0.8307], ["Sc", 0.5533, 0.84, 0.7521], ["O", 0.8214, 0.3992, 0.2356], ["La", 0.5345, 0.5134, 0.3026], ["O", 0.3412, 0.4463, 0.3534], ["La", 0.6315, 0.1055, 0.9487], ["O", 0.2773, 0.9429, 0.082], ["O", 0.5407, 0.1975, 0.1331], ["La", 0.654, 0.7958, 0.439], ["Sc", 0.1829, 0.2234, 0.6387], ["O", 0.7443, 0.2774, 0.9855], ["Sc", 0.0639, 0.998, 0.5452], ["O", 0.3907, 0.8857, 0.8476], ["O", 0.8066, 0.5499, 0.7478], ["O", 0.2298, 0.8576, 0.6068], ["O", 0.557, 0.2395, 0.7141], ["O", 0.6327, 0.2987, 0.3564], ["O", 0.1316, 0.5195, 0.0915], ["Sc", 0.4555, 0.5226, 0.0063], ["O", 0.3363, 0.4004, 0.044], ["O", 0.7993, 0.1449, 0.1899], ["O", 0.4848, 0.1678, 0.5021], ["Sc", 0.9803, 0.7736, 0.3053], ["Sc", 0.8169, 0.5531, 0.3652], ["La", 0.6009, 0.5729, 0.7243], ["O", 0.5068, 0.9177, 0.5815], ["Sc", 0.4172, 0.3023, 0.8019], ["O", 0.2006, 0.2072, 0.012], ["O", 0.9822, 0.5855, 0.3011], ["Sc", 0.1132, 0.8848, 0.0576]]}, "structure_after_r2scan": {"lattice_angstrom": [[11.412, -0.022, 0.193], [-0.022, 11.33, -0.024], [0.193, -0.024, 11.542]], "sites_fractional": [["O", 0.9203, 0.0786, 0.5149], ["La", 0.8357, 0.2181, 0.3815], ["Sc", 0.6916, 0.3102, 0.1489], ["La", 0.9583, 0.1451, 0.0379], ["O", 0.0756, 0.0099, 0.9348], ["O", 0.4348, 0.6923, 0.7001], ["O", 0.8485, 0.7075, 0.4527], ["La", 0.5122, 0.117, 0.3182], ["La", 0.8714, 0.1513, 0.6955], ["Sc", 0.4997, 0.094, 0.6495], ["O", 0.685, 0.7608, 0.6506], ["O", 0.9546, 0.3443, 0.7232], ["La", 0.2673, 0.0607, 0.8762], ["Sc", 0.848, 0.4286, 0.6068], ["O", 0.7644, 0.27, 0.5745], ["O", 0.6914, 0.6355, 0.293], ["O", 0.2256, 0.3573, 0.7835], ["O", 0.8317, 0.8237, 0.2318], ["Sc", 0.3714, 0.2472, 0.0824], ["O", 0.1163, 0.3856, 0.2953], ["Sc", 0.0397, 0.6509, 0.9999], ["La", 0.7387, 0.6917, 0.0872], ["O", 0.9911, 0.5665, 0.5918], ["O", 0.8399, 0.0612, 0.879], ["O", 0.4631, 0.6985, 0.4391], ["Sc", 0.9847, 0.4467, 0.1743], ["O", 0.9718, 0.8208, 0.6429], ["Sc", 0.8493, 0.6925, 0.623], ["O", 0.0557, 0.5212, 0.8733], ["La", 0.8606, 0.4318, 0.9048], ["O", 0.9029, 0.7732, 0.982], ["O", 0.9158, 0.399, 0.449], ["Sc", 0.3726, 0.8495, 0.4832], ["O", 0.1981, 0.6294, 0.6842], ["O", 0.1785, 0.1426, 0.4695], ["O", 0.669, 0.9849, 0.3487], ["O", 0.0726, 0.8754, 0.4067], ["La", 0.3458, 0.557, 0.5495], ["O", 0.6331, 0.9237, 0.0815], ["O", 0.5068, 0.4402, 0.8676], ["O", 0.3427, 0.6526, 0.9553], ["Sc", 0.1026, 0.4758, 0.7154], ["Sc", 0.5971, 0.3224, 0.543], ["O", 0.4304, 0.1857, 0.9195], ["Sc", 0.2424, 0.3051, 0.3748], ["O", 0.609, 0.4663, 0.1141], ["La", 0.2039, 0.0197, 0.2798], ["O", 0.0822, 0.0962, 0.6938], ["O", 0.1773, 0.3865, 0.5432], ["La", 0.4461, 0.8186, 0.0427], ["O", 0.0046, 0.3392, 0.0278], ["O", 0.1808, 0.6357, 0.4305], ["Sc", 0.7513, 0.9714, 0.1979], ["O", 0.3389, 0.1572, 0.6981], ["O", 0.597, 0.0022, 0.7704], ["O", 0.3777, 0.9435, 0.3418], ["O", 0.4719, 0.4244, 0.6283], ["O", 0.0969, 0.7472, 0.1627], ["O", 0.3198, 0.196, 0.2546], ["La", 0.2452, 0.5911, 0.2209], ["O", 0.4386, 0.6439, 0.1679], ["O", 0.1321, 0.781, 0.9051], ["O", 0.8913, 0.5552, 0.0623], ["O", 0.5907, 0.6725, 0.9445], ["O", 0.036, 0.0068, 0.1705], ["Sc", 0.1123, 0.7357, 0.5639], ["Sc", 0.0652, 0.4918, 0.4376], ["Sc", 0.2888, 0.7263, 0.8158], ["Sc", 0.1747, 0.3883, 0.9701], ["O", 0.7022, 0.4989, 0.5219], ["La", 0.9535, 0.8895, 0.8357], ["Sc", 0.5364, 0.8459, 0.7246], ["O", 0.828, 0.3914, 0.2404], ["La", 0.5344, 0.5116, 0.2985], ["O", 0.3479, 0.4471, 0.3626], ["La", 0.6295, 0.112, 0.9383], ["O", 0.279, 0.9475, 0.0819], ["O", 0.5457, 0.2022, 0.1281], ["La", 0.6601, 0.7963, 0.4328], ["Sc", 0.1915, 0.2242, 0.6368], ["O", 0.7567, 0.2752, 0.9856], ["Sc", 0.0738, 0.9996, 0.5389], ["O", 0.3887, 0.8781, 0.8483], ["O", 0.8007, 0.5497, 0.7399], ["O", 0.2241, 0.8683, 0.5824], ["O", 0.5763, 0.2382, 0.716], ["O", 0.6327, 0.3059, 0.3504], ["O", 0.1275, 0.5224, 0.0866], ["Sc", 0.4726, 0.5345, 0.0107], ["O", 0.3378, 0.4162, 0.0649], ["O", 0.7978, 0.1431, 0.1879], ["O", 0.4977, 0.1826, 0.5027], ["Sc", 0.9765, 0.7683, 0.305], ["Sc", 0.8113, 0.5351, 0.3704], ["La", 0.5945, 0.5687, 0.7385], ["O", 0.4994, 0.9223, 0.573], ["Sc", 0.4271, 0.3149, 0.7815], ["O", 0.2104, 0.2166, 0.0112], ["O", 0.9766, 0.5816, 0.3039], ["Sc", 0.1172, 0.8904, 0.059]]}, "run_times": ["r²SCAN and HSE06 on the channel in our DFT code, 2 runs (3 to 12 atoms): 8 to 30 s each on 16 vCPUs (AMD EPYC, Intel Xeon).", "melt, quench and vibrations of the glass with PET-MAD, 6 runs (100 atoms): 1,692 to 2,012 s each on 4 vCPUs (AMD EPYC).", "r²SCAN relaxation of the glass in our DFT code, 6 runs (100 atoms): 200 to 399 s each on 16 vCPUs (AMD EPYC, Intel Xeon).", "levels of the glass in our DFT code, once with HSE06 and twice with dielectric-dependent PBE0, 6 runs (100 atoms): 235 to 506 s each on 16 vCPUs (AMD EPYC, Intel Xeon).", "melt and quench of the film with PET-MAD, 16 runs (122 atoms): 839 to 2,504 s each on 4 vCPUs (AMD EPYC, Intel Xeon).", "relaxation of the sheet on the film with PET-MAD and D3, 16 runs (158 atoms): 248 to 758 s each on 4 vCPUs (AMD EPYC, Intel Xeon).", "r²SCAN+rVV10 relaxation of the stack in our DFT code, 15 runs (158 atoms): 78 to 184 s each on 16 vCPUs (AMD EPYC, Intel Xeon).", "r²SCAN+rVV10 relaxation of the stack in our DFT code, with no result as it stopped with an error, 2 runs: 358 to 585 s each on 16 vCPUs (AMD EPYC)."]}